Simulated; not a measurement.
{"material": "Pt(111) on CeO₂(110) (fluorite structure)", "family": "metal films on oxides and halides", "design": {"metal": "Pt(111)", "substrate": "CeO2(110)"}, "interface": "Pt(111) on CeO₂(110) (fluorite structure)", "metal_structure": "fcc", "model": "A clean film on a clean face, at 0 K. It is strained to a common cell with at least six of its atoms to a layer, and never to a smaller one or a multiple of that, even where the two lattices match, so it usually meets the face at many different sites. The work of adhesion is the work to part them, or twice the metal's surface energy if that is less. The contact angle follows from it by the Young–Dupré equation.", "method": "r²SCAN+rVV10 with PAW at 450 eV, in the DFT code. The learned potential PET-MAD searched for the face's reconstruction and the film's placing, and DFT relaxed the lowest that it found, with the ceramic's lower half held and the film's outer layers rigid. There is no dipole correction. Each material's crystal and surface energy, and an insulator's band edges, were calculated once beforehand, and aren't among this design's timed runs.", "check_against_measurements": {"summary": "The work of adhesion was compared with published wetting, mostly read at second hand (Harding 1970, Ogino 1973, Li 1992, Gladkikh 2015, and others). Nearly all is of liquid drops, whose works were divided by 0.78, the median ratio of the liquids' measured tensions to the calculated surface energies. On 46 pairs, changes were 0.73 J/m² off, against 0.84 for predicting none, but changes of substrate alone were no better than predicting none, and Fe, Co and Ni on silica came out about 1 J/m² too low. So the least change is supported only for a change of metal. A single contact angle, fitted to all pairs, does better, at 0.60. Pairs that reacted in the laboratory were left out, though some are allowed here, such as Ti on MgO. The angle was not scored, and the height and the barrier are unchecked. Three pairs that were found later, on Y₂O₃ and BaTiO₃, were missed by 0.4 to 0.6 J/m², and leave those figures nearly as they are. Only 16 of the listed crystals were compared, so the rest are unchecked, as are films of Sb, Bi and compounds.", "properties": {"work of adhesion": {"bar": "missed, with an error in a change of 0.73 J/m² where at most 0.45 was allowed, and 73% of signs right where 80% were needed", "least_change_taken_as_resolved": "0.8 J/m²"}}, "failed": {"a work of adhesion's change between two substrates": "an error in a change of 0.68 J/m², against a bar of 0.45 and 0.60 for predicting no change"}}, "warnings": ["There is no Hubbard U, and no spin unless the metal is a magnet, so electrons that pass to the oxide's cations are poorly described."], "work_of_adhesion_J_per_m2": 1.27, "work_to_part_J_per_m2": 1.27, "work_to_part_before_sides_relax_J_per_m2": 1.79, "work_to_part_by_PET_MAD_J_per_m2": 0.9, "given_back_as_sides_relax_J_per_m2": {"film": 0.22, "ceramic": 0.29}, "contact_angle_degrees": 113, "metal_surface_energy_J_per_m2": 2.1, "ceramic_surface_energy_mean_of_both_faces_J_per_m2": 1.46, "first_layer_above_highest_ceramic_atom_angstrom": 2.24, "first_layer_to_nearest_ceramic_atom": {"Pt–Ce": {"least_angstrom": 2.78, "mean_angstrom": 3.18, "film_atoms": 16, "film_atoms_near_the_least": 6, "near_means_within_angstrom": 0.35}, "Pt–O": {"least_angstrom": 2.09, "mean_angstrom": 2.73, "film_atoms": 16, "film_atoms_near_the_least": 6, "near_means_within_angstrom": 0.35}}, "in_the_top_angstrom_of_a_cell_of_the_bare_face": "2 O and 1 Ce", "area_angstrom2": 103.9, "film_principal_strains": [-0.0034, -0.0236], "angle_as_laid_between_film_shortest_in_plane_bond_and_face_shortest_repeat_degrees": 29.5, "k_mesh": [5, 2, 1], "electron_barrier_with_HSE06_edges_eV": 1.21, "ceramic_HSE06_gap_on_its_mesh_eV": 3.7, "barrier_range_over_the_middle_atoms_eV": 0.25, "barrier_definition": "The bulk's HSE06 conduction edge, lined up on the electrostatic potential at the slab's middle atoms, less the slab's r²SCAN+rVV10 Fermi level. The range is the span of those atoms' line-ups. That span is between single sites of a thin, relaxed slab, and isn't the mean's error. In 173 test designs the innermost atoms alone moved the mean by at most about 0.25 eV.", "bulk_HSE06_and_r2SCAN_edges_seconds_on_16_CPUs": 5, "structure_relaxed_by_PET_MAD": {"cell_angstrom": [[0.0, 5.421, 0.0], [-19.166, 0.0, 0.0], [0.0, 0.0, 28.09]], "elements": ["Ce", "Ce", "Ce", "Ce", "Ce", "O", "O", "O", "O", "O", "O", "O", "O", "O", "O", "Ce", "Ce", "Ce", "Ce", "Ce", "O", "O", "O", "O", "O", "O", "O", "O", "O", "O", "Ce", "Ce", "Ce", "Ce", "Ce", "O", "O", "O", "O", "O", "O", "O", "O", "O", "O", "Ce", "Ce", "Ce", "Ce", "Ce", "O", "O", "O", "O", "O", "O", "O", "O", "O", "O", "Ce", "Ce", "Ce", "Ce", "Ce", "O", "O", "O", "O", "O", "O", "O", "O", "O", "O", "Pt", "Pt", "Pt", "Pt", "Pt", "Pt", "Pt", "Pt", "Pt", "Pt", "Pt", "Pt", "Pt", "Pt", "Pt", "Pt", "Pt", "Pt", "Pt", "Pt", "Pt", "Pt", "Pt", "Pt", "Pt", "Pt", "Pt", "Pt", "Pt", "Pt", "Pt", "Pt", "Pt", "Pt", "Pt", "Pt", "Pt", "Pt", "Pt", "Pt", "Pt", "Pt", "Pt", "Pt", "Pt", "Pt", "Pt", "Pt", "Pt", "Pt", "Pt", "Pt", "Pt", "Pt", "Pt", "Pt", "Pt", "Pt", "Pt", "Pt", "Pt", "Pt", "Pt", "Pt"], "positions_angstrom": [[-13.417, 2.711, 5.626], [-9.584, 2.711, 5.626], [-5.751, 2.711, 5.626], [-1.918, 2.711, 5.626], [-17.251, 2.711, 5.626], [-15.331, 1.43, 5.5], [-11.498, 1.43, 5.5], [-7.665, 1.43, 5.5], [-3.831, 1.43, 5.5], [-19.164, 1.43, 5.5], [-15.333, 3.998, 5.504], [-11.499, 3.998, 5.504], [-7.666, 3.998, 5.504], [-3.833, 3.998, 5.504], [-19.166, 3.998, 5.504], [-15.332, 5.421, 7.311], [-11.499, 5.421, 7.311], [-7.666, 5.421, 7.311], [-3.832, 5.421, 7.311], [-19.166, 5.421, 7.311], [-13.416, 4.057, 7.382], [-9.583, 4.057, 7.382], [-5.75, 4.057, 7.382], [-1.916, 4.057, 7.382], [-17.249, 4.057, 7.382], [-13.416, 1.362, 7.381], [-9.583, 1.362, 7.381], [-5.75, 1.362, 7.381], [-1.916, 1.362, 7.381], [-17.249, 1.362, 7.381], [-13.416, 2.71, 9.304], [-9.583, 2.71, 9.304], [-5.75, 2.71, 9.304], [-1.917, 2.71, 9.304], [-17.25, 2.71, 9.304], [-15.333, 1.355, 9.305], [-11.5, 1.355, 9.305], [-7.666, 1.355, 9.305], [-3.833, 1.355, 9.305], [0.0, 1.355, 9.305], [-15.333, 4.066, 9.305], [-11.5, 4.066, 9.305], [-7.666, 4.066, 9.305], [-3.833, 4.066, 9.305], [0.0, 4.066, 9.305], [-15.335, 5.463, 11.288], [-11.496, 5.491, 11.257], [-7.671, 5.337, 11.266], [-3.822, 5.377, 11.29], [0.001, 5.419, 11.25], [-13.393, 4.111, 11.303], [-9.654, 4.064, 11.206], [-5.637, 4.004, 11.258], [-1.988, 4.036, 11.242], [-17.203, 4.092, 11.212], [-13.52, 1.407, 11.246], [-9.521, 1.336, 11.194], [-5.771, 1.298, 11.309], [-1.957, 1.328, 11.217], [-17.186, 1.381, 11.231], [-13.386, 2.79, 13.087], [-9.591, 2.691, 13.009], [-5.78, 2.612, 13.089], [-1.824, 2.639, 13.043], [-17.335, 2.77, 13.024], [-15.384, 4.271, 13.317], [-11.363, 4.234, 13.367], [-7.633, 3.792, 12.887], [-3.814, 3.732, 13.399], [-0.02, 4.006, 12.982], [-15.342, 1.619, 13.364], [-11.535, 1.58, 12.899], [-7.838, 1.129, 13.351], [-3.761, 1.089, 13.342], [0.037, 1.387, 13.005], [-6.049, 4.777, 15.667], [-22.822, 3.507, 15.508], [-10.805, 4.657, 15.339], [-8.404, 3.36, 15.701], [-6.046, 7.464, 15.8], [-22.806, 6.184, 15.395], [-15.59, 4.461, 15.383], [-13.167, 3.296, 15.798], [-10.783, 7.353, 15.752], [-8.374, 6.053, 15.307], [-20.39, 4.77, 15.659], [-18.04, 3.337, 15.774], [-15.573, 7.138, 15.456], [-13.146, 5.985, 15.67], [-20.389, 7.454, 15.773], [-18.031, 6.025, 15.648], [-6.904, 6.249, 18.052], [-23.636, 4.941, 17.913], [-11.687, 6.222, 18.052], [-9.309, 4.98, 17.691], [-6.864, 3.563, 18.057], [-23.616, 7.644, 17.988], [-16.436, 6.256, 17.897], [-14.071, 4.848, 17.986], [-11.631, 3.529, 18.035], [-9.265, 7.638, 18.048], [-21.288, 6.233, 17.998], [-18.838, 4.888, 18.044], [-16.405, 3.552, 17.926], [-14.086, 7.546, 18.028], [-21.27, 3.539, 17.983], [-18.839, 7.592, 18.085], [-7.702, 7.682, 20.324], [-5.306, 6.326, 20.324], [-12.493, 7.682, 20.324], [-10.097, 6.326, 20.324], [-7.702, 4.971, 20.324], [-5.306, 3.616, 20.324], [-17.285, 7.682, 20.324], [-14.889, 6.326, 20.324], [-12.493, 4.971, 20.324], [-10.097, 3.616, 20.324], [-22.076, 7.682, 20.324], [-19.68, 6.326, 20.324], [-17.285, 4.971, 20.324], [-14.889, 3.616, 20.324], [-22.076, 4.971, 20.324], [-19.68, 3.616, 20.324], [-6.104, 4.971, 22.59], [-22.875, 3.616, 22.59], [-10.896, 4.971, 22.59], [-8.5, 3.616, 22.59], [-6.104, 7.682, 22.59], [-22.875, 6.326, 22.59], [-15.688, 4.971, 22.59], [-13.292, 3.616, 22.59], [-10.896, 7.682, 22.59], [-8.5, 6.326, 22.59], [-20.479, 4.971, 22.59], [-18.083, 3.616, 22.59], [-15.688, 7.682, 22.59], [-13.292, 6.326, 22.59], [-20.479, 7.682, 22.59], [-18.083, 6.326, 22.59]]}, "structure_relaxed_by_DFT": {"cell_angstrom": [[0.0, 5.421, 0.0], [-19.166, 0.0, 0.0], [0.0, 0.0, 28.09]], "elements": ["Ce", "Ce", "Ce", "Ce", "Ce", "O", "O", "O", "O", "O", "O", "O", "O", "O", "O", "Ce", "Ce", "Ce", "Ce", "Ce", "O", "O", "O", "O", "O", "O", "O", "O", "O", "O", "Ce", "Ce", "Ce", "Ce", "Ce", "O", "O", "O", "O", "O", "O", "O", "O", "O", "O", "Ce", "Ce", "Ce", "Ce", "Ce", "O", "O", "O", "O", "O", "O", "O", "O", "O", "O", "Ce", "Ce", "Ce", "Ce", "Ce", "O", "O", "O", "O", "O", "O", "O", "O", "O", "O", "Pt", "Pt", "Pt", "Pt", "Pt", "Pt", "Pt", "Pt", "Pt", "Pt", "Pt", "Pt", "Pt", "Pt", "Pt", "Pt", "Pt", "Pt", "Pt", "Pt", "Pt", "Pt", "Pt", "Pt", "Pt", "Pt", "Pt", "Pt", "Pt", "Pt", "Pt", "Pt", "Pt", "Pt", "Pt", "Pt", "Pt", "Pt", "Pt", "Pt", "Pt", "Pt", "Pt", "Pt", "Pt", "Pt", "Pt", "Pt", "Pt", "Pt", "Pt", "Pt", "Pt", "Pt", "Pt", "Pt", "Pt", "Pt", "Pt", "Pt", "Pt", "Pt", "Pt", "Pt"], "positions_angstrom": [[-13.417, 2.711, 5.626], [-9.584, 2.711, 5.626], [-5.751, 2.711, 5.626], [-1.918, 2.711, 5.626], [-17.251, 2.711, 5.626], [-15.331, 1.43, 5.5], [-11.498, 1.43, 5.5], [-7.665, 1.43, 5.5], [-3.831, 1.43, 5.5], [-19.164, 1.43, 5.5], [-15.333, 3.998, 5.504], [-11.499, 3.998, 5.504], [-7.666, 3.998, 5.504], [-3.833, 3.998, 5.504], [-19.166, 3.998, 5.504], [-15.332, 5.421, 7.311], [-11.499, 5.421, 7.311], [-7.666, 5.421, 7.311], [-3.832, 5.421, 7.311], [-19.166, 5.421, 7.311], [-13.416, 4.057, 7.382], [-9.583, 4.057, 7.382], [-5.75, 4.057, 7.382], [-1.916, 4.057, 7.382], [-17.249, 4.057, 7.382], [-13.416, 1.362, 7.381], [-9.583, 1.362, 7.381], [-5.75, 1.362, 7.381], [-1.916, 1.362, 7.381], [-17.249, 1.362, 7.381], [-13.416, 2.71, 9.304], [-9.583, 2.71, 9.304], [-5.75, 2.71, 9.304], [-1.917, 2.71, 9.304], [-17.25, 2.71, 9.304], [-15.333, 1.355, 9.305], [-11.5, 1.355, 9.305], [-7.666, 1.355, 9.305], [-3.833, 1.355, 9.305], [0.0, 1.355, 9.305], [-15.333, 4.066, 9.305], [-11.5, 4.066, 9.305], [-7.666, 4.066, 9.305], [-3.833, 4.066, 9.305], [0.0, 4.066, 9.305], [-15.341, 5.472, 11.266], [-11.494, 5.486, 11.241], [-7.668, 5.357, 11.243], [-3.822, 5.367, 11.276], [0.006, 5.42, 11.234], [-13.396, 4.115, 11.282], [-9.65, 4.078, 11.183], [-5.643, 4.015, 11.24], [-1.983, 4.029, 11.218], [-17.197, 4.103, 11.203], [-13.513, 1.411, 11.238], [-9.514, 1.345, 11.185], [-5.762, 1.31, 11.292], [-1.961, 1.318, 11.212], [-17.181, 1.392, 11.221], [-13.388, 2.801, 13.072], [-9.583, 2.712, 12.992], [-5.755, 2.63, 13.081], [-1.83, 2.639, 13.023], [-17.32, 2.782, 13.028], [-15.38, 4.295, 13.309], [-11.356, 4.277, 13.328], [-7.636, 3.814, 12.869], [-3.808, 3.82, 13.343], [-0.028, 4.012, 12.976], [-15.34, 1.627, 13.337], [-11.523, 1.608, 12.88], [-7.81, 1.155, 13.331], [-3.783, 1.152, 13.332], [0.049, 1.388, 13.005], [-6.023, 4.847, 15.658], [-22.778, 3.608, 15.495], [-10.774, 4.704, 15.308], [-8.371, 3.413, 15.641], [-6.035, 7.543, 15.808], [-22.78, 6.293, 15.43], [-15.534, 4.525, 15.399], [-13.122, 3.348, 15.789], [-10.766, 7.418, 15.698], [-8.359, 6.112, 15.293], [-20.365, 4.862, 15.634], [-18.025, 3.452, 15.743], [-15.542, 7.201, 15.461], [-13.114, 6.037, 15.653], [-20.356, 7.554, 15.747], [-18.022, 6.134, 15.603], [-6.935, 6.236, 17.992], [-23.656, 4.918, 17.91], [-11.685, 6.24, 17.988], [-9.32, 4.988, 17.637], [-6.885, 3.555, 18.007], [-23.625, 7.623, 17.958], [-16.444, 6.225, 17.856], [-14.084, 4.844, 17.928], [-11.614, 3.554, 18.002], [-9.267, 7.64, 17.97], [-21.299, 6.242, 17.915], [-18.862, 4.906, 18.002], [-16.418, 3.522, 17.901], [-14.086, 7.542, 17.958], [-21.276, 3.551, 17.926], [-18.833, 7.602, 18.026], [-7.721, 7.653, 20.247], [-5.325, 6.298, 20.247], [-12.512, 7.653, 20.247], [-10.116, 6.298, 20.247], [-7.721, 4.942, 20.247], [-5.325, 3.587, 20.247], [-17.304, 7.653, 20.247], [-14.908, 6.298, 20.247], [-12.512, 4.942, 20.247], [-10.116, 3.587, 20.247], [-22.095, 7.653, 20.247], [-19.7, 6.298, 20.247], [-17.304, 4.942, 20.247], [-14.908, 3.587, 20.247], [-22.095, 4.942, 20.247], [-19.7, 3.587, 20.247], [-6.124, 4.942, 22.514], [-22.894, 3.587, 22.514], [-10.915, 4.942, 22.514], [-8.519, 3.587, 22.514], [-6.124, 7.653, 22.514], [-22.894, 6.298, 22.514], [-15.707, 4.942, 22.514], [-13.311, 3.587, 22.514], [-10.915, 7.653, 22.514], [-8.519, 6.298, 22.514], [-20.498, 4.942, 22.514], [-18.102, 3.587, 22.514], [-15.707, 7.653, 22.514], [-13.311, 6.298, 22.514], [-20.498, 7.653, 22.514], [-18.102, 6.298, 22.514]]}, "notes_on_the_results": {"warnings": ["The ceramic's top, from which the height is taken, is at its highest O, and 0.24 Å above the bare face's. Of the atoms in its outer 1 Å, 6 of 10 O have risen by 0.20 to 0.24 Å and 4 of 10 O have sunk by 0.10 to 0.24 Å. The rest have kept their heights within 0.1 Å."]}, "run_times": ["search of a film's placings with PET-MAD (139 atoms): 161 s on 16 vCPUs (AMD EPYC).", "r²SCAN+rVV10 relaxation of a slab, 4 runs (75 to 139 atoms): 337 to 4,855 s each on 16 vCPUs (AMD EPYC, Intel Xeon).", "r²SCAN+rVV10 relaxation of a slab, 2 runs (64 atoms): 73 to 360 s each on 16 vCPUs (AMD EPYC).", "r²SCAN+rVV10 levels of a slab (139 atoms): 2,569 s on 16 vCPUs (Intel Xeon)."]}